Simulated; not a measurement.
{"formula": "BaTa2Se6", "space_group": "P-31m", "property": "Bader charges", "method": {"name": "r²SCAN+rVV10, with Bader's analysis of the density", "program": "our DFT code", "known_error": "In our tests on over 100 crystals, our DFT code's and VASP's mean charges of an element differed by 0.01 e in the median, and by about 0.3 e at most, in perchlorates, where our DFT code's match a calculation with all the electrons."}, "notes": ["A Bader charge is not an oxidation state: in a salt it's usually smaller, and in an alloy it also counts how the atoms share the space.", "Our own script averages the atoms' charges, and gives any maximum of the density on a bond between two like atoms of a non-metal or metalloid to those atoms.", "The values leave out spin–orbit coupling.", "The remaining notes are on the crystal's structure and ground state.", "The gap in r²SCAN+rVV10 is typically 20 to 30% too narrow, by our tests."], "structure": {"cell": {"a": 6.725, "c": 6.77}, "sites": [["Ba", "1a", 0, 0, 0], ["Ta", "2d", "1/3", "2/3", 0.5], ["Se", "6k", 0.4034, 0, 0.272]], "relaxed_in": "r²SCAN+rVV10", "starting_structure": "a calculated one from the Alexandria database"}, "values": {"mean_charges_e": {"Ba": 1.54, "Ta": 2.01, "Se": -0.93}, "mean_basin_volumes_Å3": {"Ba": 29.3, "Ta": 13.4, "Se": 34.7}}, "ground_state": {"method": "r²SCAN+rVV10", "program": "our DFT code", "energy_above_hull_meV_per_atom": 93, "magnetic_order": "none"}, "run_times": {"this_property": ["Our DFT code, r²SCAN+rVV10 single point with Bader charges (9 atoms, 150 k-points): 25 s on 4 vCPUs (AMD EPYC)."]}}